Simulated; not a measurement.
{"property": "capture of carriers at a defect's level", "host": "monoclinic HfO₂", "formula": "HfO2", "space_group": "P2_1/c", "defect": "Nb on a site of Hf next to Sr on a site of Hf", "symbol": "Nb_Hf–Sr_Hf", "level": "(-1/-2)", "series": ["Capture at the levels of Nb_Hf–Sr_Hf in monoclinic HfO₂", "Capture at the (-1/-2) level of Nb_Hf in monoclinic HfO₂, alone and with a neighbouring defect", "Capture at the (-1/-2) level of Sr_Hf in monoclinic HfO₂, alone and with a neighbouring defect"], "method": "Every value is calculated by DFT, and not measured, in our plane-wave PAW DFT code. Each is under its method's name: the screened hybrid HSE06; DD-r²SCAN, which is r²SCAN with a share of 1/ε∞ = 0.22 of unscreened exact exchange; the middle-range hybrid HISS; or plain r²SCAN, whose gap is too narrow. The cell has 144 sites, on r²SCAN's lattice, with one mean-value k-point and smooth cutoffs centred on 510 eV (HSE06 and HISS) and 540 eV (DD-r²SCAN and r²SCAN). Each charge's start came from a search of many sites, shapes and spins in r²SCAN and HSE06, on an earlier build. HSE06 relaxed those starts. To find two states that a downhill path joins, one charge's structure is then given the other charge and relaxed. Each method relaxed both states at those spins, and followed each along the line through the minima, with closed shells kept unpolarised. Lower electronic states were searched for at both minima's structures, and not at the other points. The points take a looser SCF tolerance than the default, which moved a test's energy by under 0.2 meV. Where the carrier leaves its orbital on the defect, the difference of the two curves is extended as a straight line. Levels have Kumagai and Oba's correction (Phys. Rev. B 89, 195205), and count from that method's own band edges. The ions beyond the cell are added, as a second vibration that a point charge displaces, to the relaxation energies, Huang–Rhys factors, light, barriers and cross-sections. Cross-sections follow Alkauskas, Yan and Van de Walle (Phys. Rev. B 90, 075202), on each method's anharmonic curves. All take HSE06's electron–phonon coupling with the bands within 26 meV of the edge, uncorrected for the cell's charge, and a point charge's Sommerfeld factor at HSE06's harmonic mean mass. That analysis is by our own code. There is no spin–orbit coupling, dispersion term, vibrational entropy or narrowing of the gap by vibrations.", "lab_check": {"result": "This kind missed most of the marks that were set before it was compared with measurements. Only its levels passed. The figures are HSE06's, mostly for Si, Ge and GaN, and no gate oxide or silicon nitride was checked.", "levels": "Passed in HSE06 and DD-r²SCAN, and missed in the other two. 55 of 57 were found, and missed by 0.13 eV on average (10% of the gap), and by up to 0.67. DD-r²SCAN's missed by 0.13, HISS's by 0.18 and r²SCAN's by 0.28. Differences within a host missed by 0.14 eV, which is 90% of their mean size, though those over 0.2 eV had the right sign in 93% of pairs. The only three in oxides (Ga₂O₃ and ZnO) were all about 0.4 eV too shallow (34 to 71% of their depth). HSE06's gaps of GaN and AlN are 8% too narrow, and the other hybrids' 5 to 16% too wide. Oxides' gaps may be further off.", "relaxation_energies": "Missed. 20 were too large by 0.17 eV on average (53% of the measured mean), as an offset and not a factor, and the other hybrids' were larger still. In GaN about 0.07 eV of that comes from how the measured ones are defined. Changes within a host were good to 28%, and those over 0.1 eV had the right sign in 96% of pairs. Ten phonon energies were 37% too low, largely as they leave out the ions beyond the cell.", "light": "Missed. All 16 energies were too low, by 0.45 eV on average (17%; DD-r²SCAN's missed by 12% and HISS's by 11%) and by up to 1.3 in ZnO, though changes over 0.2 eV within a host all had the right sign. Ten widths in GaN were within 11% on average, but their order was unreliable.", "cross_sections": "Missed badly. 30 of 44 got a value. The 16 that release under three times their relaxation energy were off by a median factor of 10, and by up to 10⁵. The other 14 were off by a median factor of about 6,000, and by up to 10¹⁰ or more, nearly all too low, as were all 7 at attractive centres.", "barriers": "Missed. The cross-sections' own had a value for only 11, which missed by 0.02 eV on average, or as much as their size. Of the 16 classical barriers on the curves, 8 were under 0.1 eV, and the rest were 0.12 to 2.3 eV. So a high barrier or a small cross-section here doesn't show that the real capture is slow."}, "known_error": "A random sample, of 69 levels of 25 defects, was repeated in HSE06 in a cell about twice as large, at one k-point. In gaps over 2 eV the levels moved by 0.3% of the gap on average, the relaxation energies by 1.5% of their mean and the barriers by 5% of theirs. In narrower gaps those were 1.3%, 7% and 27%, the last mostly in a few cases. Cross-sections typically moved under twofold, but at worst by over 10⁵ (in Ge). By the later, fuller set of those repeats, about one in nine distances between the minima, and one in seven Huang–Rhys factors, moved by 10% or more. Searching 26 crossings in all coordinates changed their barriers by about 20% of their mean, and lowered 5 by over 0.1 eV. In a small cell, VASP's HSE06 repeated 172 sums of the two relaxation energies to 0.3% of their mean in the wider gaps, and to 0.5% in the narrower. In one more it ended in another electronic state, and was 55% higher. A barrier that rests on an extended curve is rough. Searching 61 defects again, with three times the random moves, found a lower state at 7 of their 183 stable charges (4%).", "definitions": "Q is the mass-weighted distance along the straight line from the higher charge's minimum (x = 0) to the lower's (x = 1). A charge's relaxation energy is its energy at the other's structure above its own minimum. Its phonon energy is from the cell's curvature along Q about that minimum, and its Huang–Rhys factor counts the phonons in its relaxation. A barrier on the curves is the least classical energy at which the two states meet, with the carrier at its band's edge. Tunnelling or a crossing off the line can make a real activation energy far lower, and a repulsive centre's field adds to it. Marcus's is (released − λ)²/4λ, for the mean relaxation energy λ, where the two are within twofold. A capture is inverted if it releases more than the final charge's relaxation energy. Light's energies are vertical ones, between the level and that band's edge. They're given where they lie in the gap and both charges keep the carrier on the defect, and don't show that it glows. A width is at half height, for a Gaussian. It takes one vibration along the line for all those in the cell, and so is narrower than they would give wherever soft and stiff ones both take part. A cross-section is for direct capture by many phonons alone, into one final structure, and is the coefficient over √(3kT/m), with the density-of-states mass. It leaves out capture through excited or hydrogen-like states, other vibrations, Auger capture and light, so a real one can be far larger. The carrier is taken to be in its band, though many oxides trap holes by themselves. A host's atom between the sites, with an empty site beside it, has sometimes just swung aside by about 1 Å, with its bonds whole. A small v is a vacancy.", "notes_with_values_in_HSE06_unless_they_name_another_method": ["In this host HSE06 traps a hole with no defect, about 0.11 eV from its band's edge. So a defect binds one only by as much as its level is deeper than that."], "band_gap_eV": {"HSE06": 5.72, "DD-r²SCAN": 6.58, "HISS": 6.58, "r²SCAN": 4.59}, "level_above_valence_band_eV": {"HSE06": 4.28, "DD-r²SCAN": 4.64, "HISS": 4.69, "r²SCAN": 3.61}, "distance_between_the_minima_u½Å": {"HSE06": 1.65, "DD-r²SCAN": 1.65, "HISS": 1.61, "r²SCAN": 1.6}, "longest_move_of_an_atom_Å": {"HSE06": 0.11, "DD-r²SCAN": 0.11, "HISS": 0.11, "r²SCAN": 0.11}, "part_of_each_relaxation_energy_from_ions_beyond_the_cell_eV": 0.28, "states": [{"charge": -1, "net_spin_μB": 0, "structure_in_HSE06": "One Nb lies on a 7-fold site of Hf, with 7 O at 1.86 to 2.28 Å. One Sr lies on a 7-fold site of Hf, with 7 O at 2.27 to 2.46 Å. Those two atoms are 3.31 Å apart.", "relaxation_energy_eV": {"HSE06": 0.97, "DD-r²SCAN": 1.01, "HISS": 1.05, "r²SCAN": 0.88}, "phonon_energy_meV": {"HSE06": 47, "DD-r²SCAN": 49, "HISS": 52, "r²SCAN": 45}, "Huang_Rhys_factor": {"HSE06": 18.0, "DD-r²SCAN": 18.0, "HISS": 18.0, "r²SCAN": 17.0}}, {"charge": -2, "net_spin_μB": 1, "structure_in_HSE06": "One Nb lies on a 7-fold site of Hf, with 7 O at 1.93 to 2.31 Å. One Sr lies on a 7-fold site of Hf, with 7 O at 2.28 to 2.47 Å. Those two atoms are 3.31 Å apart.", "relaxation_energy_eV": {"HSE06": 0.97, "DD-r²SCAN": 1.01, "HISS": 1.07, "r²SCAN": 0.86}, "phonon_energy_meV": {"HSE06": 46, "DD-r²SCAN": 47, "HISS": 50, "r²SCAN": 44}, "Huang_Rhys_factor": {"HSE06": 18.0, "DD-r²SCAN": 19.0, "HISS": 19.0, "r²SCAN": 16.0}}], "electron_capture": {"reaction": "Nb_Hf–Sr_Hf(-1) + e⁻ → Nb_Hf–Sr_Hf(-2)", "centre": "repulsive", "energy_released_eV": {"HSE06": 1.44, "DD-r²SCAN": 1.94, "HISS": 1.88, "r²SCAN": 0.98}, "barrier_rests_on_an_extended_curve_in": "r²SCAN", "barrier_on_the_curves_eV": {"HSE06": 0.06, "r²SCAN": 0.0}, "Marcus's_barrier_eV": {"HSE06": 0.06, "DD-r²SCAN": 0.22, "HISS": 0.16, "r²SCAN": 0.0}, "emitted_light_eV": {"HSE06": 0.47, "DD-r²SCAN": 0.93, "HISS": 0.82, "r²SCAN": 0.12}, "its_width_at_0_K_eV": {"DD-r²SCAN": 0.56, "HISS": 0.59}, "absorbed_light_that_frees_the_carrier_eV": {"HSE06": 2.41, "DD-r²SCAN": 2.95, "HISS": 2.94, "r²SCAN": 1.86}, "direct_multiphonon_cross_section_at_300_K_cm²": {"HSE06": 4e-17, "DD-r²SCAN": 1.2e-18, "HISS": 4e-18, "r²SCAN": 1.4e-16}, "its_range_among_the_hybrids_in_decades": 1.5, "in_HSE06": {"coupling_eV_per_u½Å": 0.047, "coupling_taken_at": "Nb_Hf–Sr_Hf(-2)", "Sommerfeld_factor_at_300_K": 0.009, "coefficient_at_300_K_cm³_per_s": 3.7e-10, "cross_section_cm²": {"150 K": 8e-18, "450 K": 9e-17}, "its_activation_energy_near_300_K_eV": 0.06}}, "hole_capture": {"reaction": "Nb_Hf–Sr_Hf(-2) + h⁺ → Nb_Hf–Sr_Hf(-1)", "centre": "attractive", "energy_released_eV": {"HSE06": 4.28, "DD-r²SCAN": 4.64, "HISS": 4.69, "r²SCAN": 3.61}, "barrier_on_the_curves_eV": {"HSE06": "over 2.5", "DD-r²SCAN": "over 2.5", "HISS": "over 2.5"}, "Marcus's_barrier_eV": {"HSE06": "over 2.5", "DD-r²SCAN": "over 2.5", "HISS": "over 2.5", "r²SCAN": 2.16}, "emitted_light_eV": {"HSE06": 3.31, "DD-r²SCAN": 3.63, "HISS": 3.64, "r²SCAN": 2.73}, "its_width_at_0_K_eV": {"HSE06": 0.54, "DD-r²SCAN": 0.56, "HISS": 0.58, "r²SCAN": 0.52}, "absorbed_light_that_frees_the_carrier_eV": {"HSE06": 5.25, "DD-r²SCAN": 5.65, "HISS": 5.76, "r²SCAN": 4.47}, "doubts_on_the_cross_section": "In HSE06 the capture releases over three times its relaxation energy, where one vibration gives far too little, and other routes usually take over. An attractive centre often captures much faster through its hydrogen-like states.", "direct_multiphonon_cross_section_at_300_K_cm²": {"HSE06": "under 1e-24", "DD-r²SCAN": "under 1e-24", "HISS": "under 1e-24", "r²SCAN": "under 1e-24"}, "in_HSE06": {"coupling_eV_per_u½Å": 0.015, "coupling_taken_at": "Nb_Hf–Sr_Hf(-1)", "Sommerfeld_factor_at_300_K": 30.0}}, "agreement_between_methods": {"the_level_lies": {"in the gap's upper half": "HSE06, DD-r²SCAN, HISS and r²SCAN"}, "the_lower_barrier_on_the_curves_is": {"the electron's": "HSE06, DD-r²SCAN, HISS and r²SCAN"}, "the_electron's_capture_is": {"inverted": "HSE06, DD-r²SCAN, HISS and r²SCAN"}, "the_hole's_capture_is": {"inverted": "HSE06, DD-r²SCAN, HISS and r²SCAN"}, "range_of_λ_among_the_hybrids_as_percent_of_its_mean": 9}, "atoms_in_HSE06": {"orbital_that_takes_the_carrier": "By Löwdin's projections at x = 0.5 and one k-point, which can make like atoms differ, it has 72% on Nb1 (mostly d) and 6% on O1 (mostly p), and 1% on the half of the atoms that is furthest from the defect.", "bonds_and_near_distances_that_change_most_Å_from_-1_to_-2": ["Hf1–O1 2.124 → 1.985", "O1–Nb1 1.856 → 1.989", "O3–Nb1 1.947 → 2.038", "Hf1–O13 2.191 → 2.268", "O4–Hf3 2.292 → 2.229", "Hf2–O3 2.127 → 2.064"], "columns": "atom | place at x = 0, in Å from the defect's middle | move to x = 1, in Å | moments at x = 0 and 1, in μB | Bader charges likewise", "nearest_atoms": ["Nb1 | -1.20 -0.19 -1.13 | -0.05 0.01 0.04 | 0.00 0.75 | 2.92 2.54", "Sr1 | 1.20 0.19 1.13 | 0.00 0.00 -0.03 | 0.00 0.01 | 1.59 1.58", "O1 | 0.31 0.90 -1.06 | 0.10 0.03 -0.01 | 0.00 0.04 | -1.23 -1.30", "O2 | -0.78 -0.82 0.63 | -0.06 0.06 0.08 | 0.00 0.00 | -1.27 -1.30", "O3 | -0.08 -1.64 -1.79 | 0.02 -0.03 -0.02 | 0.00 0.03 | -1.30 -1.33", "O4 | -1.92 1.28 -2.48 | 0.02 0.04 -0.04 | 0.00 0.02 | -1.38 -1.39", "O5 | -2.33 -1.17 -2.70 | -0.03 -0.01 -0.01 | 0.00 0.01 | -1.38 -1.39", "O6 | -2.95 -1.26 -0.19 | -0.06 -0.05 0.07 | 0.00 0.02 | -1.38 -1.39", "O7 | 0.03 2.01 1.83 | 0.00 0.00 0.01 | 0.00 0.00 | -1.34 -1.34", "O8 | -2.33 1.39 0.08 | -0.03 0.03 0.01 | 0.00 0.01 | -1.40 -1.40", "O9 | 2.01 -1.35 2.65 | 0.00 0.00 -0.01 | 0.00 0.00 | -1.40 -1.40", "O10 | 2.45 -1.41 -0.18 | 0.01 -0.01 0.00 | 0.00 0.00 | -1.39 -1.39", "O11 | 2.87 1.49 -0.04 | 0.05 0.00 0.02 | 0.00 0.00 | -1.41 -1.41", "O12 | 2.45 1.41 2.84 | 0.00 0.00 0.00 | 0.00 0.00 | -1.40 -1.41", "Hf2 | 1.70 -2.78 -1.52 | -0.03 0.02 -0.01 | 0.00 0.01 | 2.76 2.75", "Hf3 | -0.80 2.86 -3.70 | 0.00 0.00 0.00 | 0.00 0.00 | 2.76 2.76", "O13 | 2.73 3.96 -2.73 | 0.02 0.02 -0.01 | 0.00 0.00 | -1.41 -1.41"]}, "curves_in_HSE06": {"columns": "x | Q in u½Å | the cell's energy in eV above its own minimum, of Nb_Hf–Sr_Hf(-1) | of Nb_Hf–Sr_Hf(-2). Brackets mark a point that the curve leaves out, as one charge's electrons are changing their state there or before it, and a dash one that wasn't obtained.", "points": ["-1.77 | -2.92 | 2.620 | –", "-1.33 | -2.19 | 1.416 | –", "-0.89 | -1.47 | 0.614 | (2.293)", "-0.45 | -0.73 | 0.148 | 1.412", "0.00 | 0.00 | 0.000 | 0.684", "0.25 | 0.41 | 0.044 | 0.385", "0.50 | 0.82 | 0.175 | 0.171", "0.75 | 1.23 | 0.389 | 0.043", "1.00 | 1.65 | 0.683 | 0.000", "1.45 | 2.39 | 1.416 | 0.141", "1.93 | 3.17 | 2.475 | 0.605", "2.41 | 3.96 | 3.839 | 1.410", "2.89 | 4.76 | 5.573 | 2.616"]}, "host_crystal": {"primitive_cell_Å": ["5.1136 0.0000 -0.0068", "0.0000 5.1816 0.0000", "-0.8647 0.0000 5.2237"], "supercell_matrix": [[-1, 2, -1], [1, 2, 1], [2, -1, -1]], "nearest_image_Å": 12.4, "means_over_directions_in_r²SCAN": {"optical_permittivity": 4.55, "static_permittivity": 17.6, "mean_longitudinal_optical_phonon_meV": 83}, "masses_of_one_band_and_valley_in_HSE06": {"electron": {"density_of_states": 1.6, "harmonic_mean": 1.3}, "hole": {"density_of_states": 3.1, "harmonic_mean": 2.7}}}, "run_times": ["HSE06 relaxation and search for lower electronic states in our DFT code, 3 runs (144 atoms): 29 to 44 s each on one H100.", "HSE06 in our DFT code: both charges' relaxations, the points of both curves, and the searches for lower electronic states (144 atoms): 321 s on one H100.", "HSE06 relaxation of the perfect supercell, and band edges in the primitive cell, in our DFT code (144 atoms): 19 s on one H200.", "HSE06 electron–phonon couplings with the band edges in our DFT code (144 atoms): 187 s on one H100.", "DD-r²SCAN in our DFT code: both charges' relaxations, the points of both curves, and the searches for lower electronic states (144 atoms): 425 s on one H100.", "DD-r²SCAN relaxation of the perfect supercell, and band edges in the primitive cell, in our DFT code (144 atoms): 17 s on one H200.", "HISS in our DFT code: both charges' relaxations, the points of both curves, and the searches for lower electronic states (144 atoms): 335 s on one H100.", "HISS relaxation of the perfect supercell, and band edges in the primitive cell, in our DFT code (144 atoms): 49 s on one H200.", "r²SCAN in our DFT code: both charges' relaxations, the points of both curves, and the searches for lower electronic states (144 atoms): 1,269 s on 32 vCPUs (Intel Xeon 6975P-C).", "r²SCAN relaxation of the perfect supercell, and band edges in the primitive cell, in our DFT code (144 atoms): 20 s on 32 vCPUs (AMD EPYC)."]}